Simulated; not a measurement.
{"formula": "Rb3BrF2", "space_group": "Immm", "property": "electric field gradients and quadrupole couplings", "method": {"name": "r²SCAN+rVV10", "program": "dft", "known_error": "In our tests on 74 crystals, 83 quadrupole couplings of various elements lay typically 10% from the measured ones, and within 25% four times in five, though small ones can be far off."}, "notes": ["The gradients are for atoms at rest. Vzz is the tensor's principal value of largest size. A coupling is the size of eQVzz/h, for the isotope's tabulated quadrupole moment Q (Stone, IAEA, INDC(NDS)-0833, 2021). A site's number counts its element's sites in the structure's order.", "The remaining notes are on the crystal's structure and ground state.", "The gap of a halide in r²SCAN+rVV10 is typically 25 to 35% too narrow, by our tests."], "values": {"sites": {"Rb1": {"Vzz_1e21_V_per_m2": -9.2, "asymmetry": 0.2, "isotope": "87Rb", "quadrupole_coupling_size_MHz": 29.7, "highest_NQR_line_MHz": 15.0}, "Rb2": {"Vzz_1e21_V_per_m2": 3.83, "asymmetry": 0.37, "isotope": "87Rb", "quadrupole_coupling_size_MHz": 12.3, "highest_NQR_line_MHz": 6.32}, "Br": {"Vzz_1e21_V_per_m2": 1.55, "asymmetry": 0.11, "Vzz_axis": "along b", "isotope": "79Br", "quadrupole_coupling_size_MHz": 11.5, "highest_NQR_line_MHz": 5.78}, "F": {"Vzz_1e21_V_per_m2": 0.3, "asymmetry": 0.12}}}, "structure": {"cell": {"a": 4.427, "b": 5.507, "c": 14.106}, "sites": [["Rb", "2a", 0, 0, 0], ["Rb", "4j", 0.5, 0, 0.3007], ["Br", "2c", 0.5, 0.5, 0], ["F", "4i", 0, 0, 0.1898]], "relaxed_in": "r²SCAN+rVV10", "starting_structure": "a calculated one from the Alexandria database"}, "ground_state": {"method": "r²SCAN+rVV10", "program": "dft", "energy_above_hull_meV_per_atom": 27, "magnetic_order": "none"}, "notes_on_the_results": {"notes": ["By Löwdin's projections, Br's p orbital along the axis of Vzz holds 1.92 electrons, and the two across it 1.92 each on average. These counts move charge from anions to cations, so they compare only between sites with like neighbours, and to about 0.03 electron. In our tests an imbalance of under 0.2 electron followed the gradient poorly."]}, "run_times": {"this_property": ["r²SCAN+rVV10 single point with electric field gradients (6 atoms, 240 k-points): 14 s on 4 vCPUs (Intel Xeon).", "r²SCAN+rVV10 single point (6 atoms, 240 k-points): 18 s on 4 vCPUs (Intel Xeon).", "Together these used 2.1 vCPU-minutes."]}}